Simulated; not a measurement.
{"formula": "Bi2NiMnO6", "space_group": "P2_1/c", "property": "surface energy and band edges", "of": {"face": "(0 0 1)", "terminations": ["half a plane of BiO, with BiO at 0.13 Å beneath it as cut", "half a plane of BiO, with O at 1.50 Å beneath it as cut"]}, "method": {"name": "r²SCAN+U (U = 2.4 eV on Ni and 1.7 eV on Mn) on a slab", "program": "dft"}, "notes": ["The cut leaves half of one plane on each side, and a face that ends in a whole plane can have very different values.", "The cut breaks 13.3 Bi–O (2.36 to 2.53 Å), 5.0 Ni–O (2.05 Å) and 1.7 Mn–O (1.92 Å) bonds per nm², besides 10.0 Bi–O (2.72 to 2.75 Å) contacts, for the two new faces together.", "The slab's two sides differ, so its energy and stress are their means, and any pair of numbers is in the order of the terminations.", "With a U, the d or f electrons at a face may have several states, and no other was sought.", "The slab is bare and stoichiometric. A learned potential (PET-OMat) chose its cut.", "The values leave out spin–orbit coupling.", "The remaining notes are on the crystal's structure and ground state.", "In our tests on oxides, the gap in r²SCAN with a U missed measured ones by 0.5 eV on average, and was about as often too wide as too narrow.", "r²SCAN+U can choose the wrong magnetic order, or give one to a crystal that really has none."], "caution": "Some of these results are doubtful; see the notes after them.", "values": {"mean_surface_energy_J_per_m2": null, "ionisation_energy_eV": null, "electron_affinity_eV": null}, "structure": {"cell": {"a": 5.359, "b": 5.624, "c": 9.371, "beta": 124.77}, "sites": [["Bi", "4e", 0.235, 0.0554, 0.7425], ["Ni", "2a", 0, 0, 0], ["Mn", "2d", 0.5, 0, 0.5], ["O", "4e", 0.1702, 0.1888, 0.4662], ["O", "4e", 0.2586, 0.7198, 0.4525], ["O", "4e", 0.3442, 0.0291, 0.2589]], "relaxed_in": "r²SCAN+U (U = 2.4 eV on Ni and 1.7 eV on Mn)", "starting_structure": "a calculated one from the Materials Project", "slab": {"atoms": 120, "thickness_A": 23.1, "surface_cell": {"a": 5.36, "b": 11.25, "gamma": 90.0}}}, "ground_state": {"method": "r²SCAN+U", "program": "dft", "energy_above_hull_meV_per_atom": 19, "magnetic_order": "ferromagnetic"}, "notes_on_the_results": {"notes": ["As cut, the slab has an electric field inside, from a polar cut or from charge that passes between its sides, and it wasn't relaxed. Another termination of this face needn't have one. Such a field tilts a slab's levels, and makes its energy depend on its thickness. So its figures are unreliable, and none is given as a value."], "on_the_method": {"known_error": "None applies, since it gives no value."}}, "run_times": {"this_property": ["The learned potential PET-OMat, first guess at the structure, which DFT may not use (20 atoms): 7 s on 4 vCPUs (AMD EPYC).", "The learned potential PET-OMat, screening and relaxations of candidate slabs, 4 runs (at most 96 atoms): from 1.7 min (1 face) to 7.4 min (14 faces) on 16 vCPUs (AMD EPYC), summing to 14 min.", "r²SCAN+U relaxation in a fixed cell, 8 runs (spin-polarised, cell with vacuum): from 44 s (40 atoms, 9 k-points, 7 steps) to 2.2 min (60 atoms, 15 k-points, 6 steps) on 16 vCPUs (AMD EPYC), summing to 10 min.", "r²SCAN+U single point, 22 runs (spin-polarised): from 8 s (20 atoms, 60 k-points) to 9.7 min (60 atoms, 110 k-points, cell with vacuum) on 16 vCPUs (AMD EPYC), summing to 31 min.", "r²SCAN+U single point (120 atoms, 55 k-points, spin-polarised, cell with vacuum): 16 min on 32 vCPUs (AMD EPYC).", "r²SCAN+U single point with band energies, 4 runs (60 atoms, spin-polarised, cell with vacuum): from 2.5 min (16 k-points, bands at 28 k-points) to 3.9 min (24 k-points, bands at 29 k-points) on 16 vCPUs (AMD EPYC), summing to 12 min.", "r²SCAN+U single point with band energies (20 atoms, 36 k-points, bands at 1 k-point, spin-polarised): 21 s on 4 vCPUs (AMD EPYC).", "HSE06 single point with band energies (20 atoms, 36 k-points, bands at 5 k-points, spin-polarised): 60 s on 16 vCPUs (AMD EPYC).", "HSE06 single point, 4 runs (40 atoms, spin-polarised, cell with vacuum): from 2.8 min (6 k-points) to 4.0 min (9 k-points) on 16 vCPUs (AMD EPYC), summing to 14 min.", "Together these used 30 vCPU-hours.", "These runs were for 6 cuts of its faces together."]}}